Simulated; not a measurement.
{"formula": "Mg2Ni12P7", "space_group": "P-6", "property": "Bader charges", "method": {"name": "r²SCAN, with Bader's analysis of the density", "program": "our DFT code", "known_error": "In our tests on over 100 crystals, our DFT code's and VASP's mean charges of an element differed by 0.01 e in the median, and by about 0.3 e at most, in perchlorates, where our DFT code's match a calculation with all the electrons."}, "notes": ["Sites are numbered by element in the order of the structure's list, and are given only where an element's atoms differ by 0.05 e or more.", "A Bader charge is not an oxidation state: in a salt it's usually smaller, and in an alloy it also counts how the atoms share the space.", "Our own script averages the atoms' charges, and gives any maximum of the density on a bond between two like atoms of a non-metal or metalloid to those atoms.", "Electrons between the atoms, as in an electride, count as an atom's unless the density has a maximum there."], "values": {"mean_charges_e": {"Mg": 1.69, "Ni": 0.11, "P": -0.67}, "charges_of_unlike_sites_e": {"Ni1": 0.01, "Ni2": 0.09, "Ni3": 0.01, "Ni4": 0.32, "P1": -0.4, "P2": -0.7, "P3": -0.72}, "mean_basin_volumes_Å3": {"Mg": 5.5, "Ni": 10.7, "P": 15.3}}, "structure": {"cell": {"a": 8.97, "c": 3.542}, "sites": [["Mg", "1a", 0, 0, 0], ["Mg", "1d", "1/3", "2/3", 0.5], ["Ni", "3j", 0.1043, 0.3995, 0], ["Ni", "3j", 0.3894, 0.2111, 0], ["Ni", "3k", 0.0476, 0.7699, 0.5], ["Ni", "3k", 0.545, 0.1168, 0.5], ["P", "1e", "2/3", "1/3", 0], ["P", "3j", 0.0796, 0.6281, 0], ["P", "3k", 0.257, 0.0389, 0.5]], "relaxed_in": "r²SCAN", "starting_structure": "a calculated one from the Open Quantum Materials Database"}, "ground_state": {"method": "r²SCAN", "program": "our DFT code", "energy_above_hull_meV_per_atom": 0, "magnetic_order": "none"}, "run_times": {"this_property": ["Our DFT code, r²SCAN single point with Bader charges (21 atoms, 504 k-points): 72 s on 16 vCPUs (Intel Xeon)."]}}